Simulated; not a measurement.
{"formula": "SrRu2O6", "space_group": "P6_3/mcm", "property": "quasiparticle band gap", "method": {"name": "G₀W₀ from r²SCAN, without phonons or spin–orbit coupling", "program": "VASP 6.6.1", "known_error": "We have no test on such magnets, and in our tests on 16 magnetic insulators of 3d metals, G₀W₀ from r²SCAN missed the measured gap, mostly an optical one, by 0.35 eV on average and by 1.1 at worst, and was usually too narrow."}, "notes": ["Spin–orbit coupling on Ru could move the gap by tenths of an eV or more, either way.", "VASP gives the quasiparticle levels, in the ground state's magnetic order, and our own scripts extrapolate them in k-points and basis and interpolate them between k-points.", "The remaining notes are on the crystal's structure and ground state.", "r²SCAN can choose the wrong magnetic order, or give one to a crystal that really has none."], "caution": "The crystal's structure or ground state is in some doubt; see the notes after the results.", "values": {"band_gap_eV": 1.57, "gap_type": "indirect", "valence_top_at": "K", "conduction_bottom_at": "Γ", "least_direct_gap_eV": 1.67, "least_direct_gap_at": "K", "numerical_error_eV": 0.08, "band_gap_with_spin_orbit_eV": null, "band_gap_in_r²SCAN_eV": 1.06, "quasiparticle_weight_at_valence_top": 0.69, "quasiparticle_weight_at_conduction_bottom": 0.68}, "measured": ["Measured on Sr(RuO3)2 (P-31m): band gap 0.4 eV (single crystal, 10 K, Ru L3 RIXS)."], "structure": {"cell": {"a": 5.203, "c": 10.598}, "sites": [["Sr", "2a", 0, 0, 0.25], ["Ru", "4d", "1/3", "2/3", 0], ["O", "12k", 0.3779, 0, 0.0994]], "relaxed_in": "r²SCAN", "starting_structure": "a calculated one from the Open Quantum Materials Database"}, "ground_state": {"method": "r²SCAN", "program": "our DFT code", "energy_above_hull_meV_per_atom": 0, "band_gap_eV": 1.06, "magnetic_order": "antiferromagnetic"}, "notes_on_the_results": {"notes": ["By their charge within the atoms' spheres, the states at the top are 46% O p and 38% Ru d, and those at the bottom 66% Ru d and 16% O p. In these runs r²SCAN's own gap is 1.06 eV. The electrons' permittivity ε∞, in the RPA on r²SCAN's orbitals, is 6.0 on the finest mesh. The quasiparticles' weights Z are 0.69 at the top and 0.68 at the bottom.", "Convergence: meshes of 8 and 18 k-points, with the screening and the empty bands cut off at 100 eV, put the two edge states 1.63 eV apart. Extrapolating the mesh changes that by −0.03 eV, and extrapolating the basis by −0.02 eV. These steps are numerical, and only their sum is G₀W₀'s gap. The basis's effect was found on a coarse mesh, with cutoffs of up to 340 eV, and carried to these states by a fit on their orbitals. The gap's numerical error is about ±0.08 eV, mostly from the k-mesh.", "With spin–orbit coupling and the spins along c, the gap is 1.52 eV. The shifts are those of like states in self-consistent r²SCAN+U, at the edges' k-points and others near them in energy. That run has a U of 4 eV, starts from the collinear filling of the d orbitals, and tries no other. These values with the coupling are unsure, since on Ru the coupling may be strong enough to reorder a shell or to bring another level to the gap, which such shifts would miss.", "The remaining notes are on the crystal's structure and ground state.", "The ground state leaves out spin–orbit coupling, which is strong on Ru, and can change or remove the moments, and with them the order and any gap."]}, "run_times": {"this_property": ["Our DFT code, r²SCAN single point with band energies (18 atoms, 196 k-points, bands at 4 k-points, spin-polarised): 27 s on 16 vCPUs (Intel Xeon)."]}}